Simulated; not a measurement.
{"formula": "BaSrHfZrO6", "space_group": "P2_1", "property": "piezoelectric response", "method": {"name": "r²SCAN, from the Berry phases and stresses of strained cells, the Born charges and the vibrations at Γ, at 0 K", "program": "dft", "known_error": "In our tests of r²SCAN on three crystals like wurtzite, d₃₃ was 2 to 20% from the measured one, and a soft crystal's coefficients, or those whose electrons' and atoms' parts largely cancel, can be much further off."}, "notes": ["The coefficients are the independent ones of one domain, in Voigt's notation, with x along a and y in the plane of a and b. e is for a held strain, and d for a free crystal. Both change sign in the inverted crystal.", "The values leave out spin–orbit coupling.", "The remaining notes are on the crystal's structure and ground state.", "The gap in r²SCAN is typically 20 to 30% too narrow, by our tests."], "caution": "Some of these results are doubtful; see the notes after them.", "values": {"largest_longitudinal_e_C_per_m2": null, "largest_longitudinal_d_pC_per_N": null, "largest_shear_d_pC_per_N": null, "size_of_hydrostatic_d_pC_per_N": null, "largest_longitudinal_g_mV_m_per_N": null, "largest_thickness_coupling_k2_percent": null, "largest_shear_thickness_coupling_k2_percent": null, "largest_clamped_film_e31f_C_per_m2": null, "largest_harvesting_figure_GPa": null, "e_C_per_m2": null, "d_pC_per_N": null}, "structure": {"cell": {"a": 5.881, "b": 5.869, "c": 8.274, "beta": 90.02}, "sites": [["Ba", "2a", 0.2453, 0, 0.0001], ["Sr", "2a", 0.2508, 0.9831, 0.4999], ["Hf", "2a", 0.2495, 0.4947, 0.2545], ["Zr", "2a", 0.2494, 0.4946, 0.7454], ["O", "2a", 0.0105, 0.7582, 0.7702], ["O", "2a", 0.0123, 0.7567, 0.2298], ["O", "2a", 0.186, 0.504, 0.4993], ["O", "2a", 0.293, 0.4949, 0.0012], ["O", "2a", 0.4876, 0.2353, 0.286], ["O", "2a", 0.4898, 0.2335, 0.714]], "relaxed_in": "r²SCAN", "starting_structure": "a calculated one from the Materials Project"}, "ground_state": {"method": "r²SCAN", "program": "dft", "energy_above_hull_meV_per_atom": 12, "magnetic_order": "none"}, "notes_on_the_results": {"notes": ["The numbers that follow are only as calculated, and are too unsure to count as results. A small error in the forces would change the coefficients e by more than a quarter, mostly through the vibration at 36 cm⁻¹. That vibration's kinetic energy is 52% O, 34% Sr and 13% Ba.", "Piezoelectric stress coefficients, with x along a and y in the plane of a and b: e₁₄ = −0.02, e₁₆ = 0.46, e₂₁ = 1.52, e₂₂ = −0.43, e₂₃ = −0.70, e₂₅ = −0.04, e₃₄ = 0.14 and e₃₆ = 0.02 C/m². Strain coefficients, for a free crystal, as calculated but too unsure to count: d₁₄ = −0.4, d₁₆ = 17.8, d₂₁ = 8.3, d₂₂ = −3.4, d₂₃ = −4.5, d₂₅ = −0.5, d₃₄ = 1.7 and d₃₆ = 0.8 pC/N.", "Elastic constants, with the atoms free and no field: C₁₁ = 285, C₁₂ = 108, C₁₃ = 106, C₂₂ = 288, C₂₃ = 79.7, C₃₃ = 288, C₄₄ = 83.0, C₅₅ = 88.0, C₆₆ = 26.0, C₁₅ = 0.3, C₂₅ = −0.3, C₃₅ = −0.4 and C₄₆ = 1.1 GPa.", "The longitudinal e is largest in size along (x, y, z) = (0.85, 0.53, 0.00), at +0.87 C/m². Of that, +0.01 comes from the electrons with the atoms held, and +0.86 from the atoms' shifts, to which the vibration at 36 cm⁻¹ (52% O, 34% Sr and 13% Ba, by kinetic energy) gives +0.74.", "The coupling k² of a plate's longitudinal thickness vibration is too unsure to count as a result, since a strain or a vibration is so soft that a small error in its stiffness would change it by more than a quarter. A shear thickness vibration's k² is too unsure to count as a result, since a small error in the forces would change it by more than a quarter.", "A clamped film's transverse coefficient e₃₁,f is too unsure to count as a result, since a small error in the forces would change it by more than a quarter.", "The strain coefficients d are too unsure to count one by one, since together they would change by more than a quarter with C₁₁, C₂₂, … C₆₆ each 1 GPa stiffer and the vibrations stiffer by their likely error. Most of that change comes from the vibrations, the lowest of which is at 36 cm⁻¹. So stiffened, the largest longitudinal d would be 3.5 pC/N, a plate's largest voltage coefficient g would be 10.5 mV m/N and the largest shear coefficient would be 7.5 pC/N. The hydrostatic coefficient, which is the polarisation that an equal pressure on all sides gives, is less sensitive, and is 0.4 pC/N in size. The least principal strain coefficient for a field along the polar axis is too unsure to count as a result, since a small error in the forces would change it by more than a quarter.", "Those oversensitive figures came out as follows: the longitudinal k² 0.9%, the shear k² 2.7%, e₃₁,f 1.68 C/m², e₃₁,f²/ε 5.4 GPa, the largest longitudinal d 9.4 pC/N, a plate's largest g 26.0 mV m/N, the largest shear coefficient 17.8 pC/N and the least principal strain coefficient −4.5 pC/N.", "The remaining notes are on the crystal's structure and ground state.", "An estimate puts this formula's other structure higher. It rests on a stored DFT result in the DFT code's r²SCAN+rVV10, shifted by a fit to the scale of the DFT code's r²SCAN. Only the shift depends on a structure that a learned potential relaxed."]}, "run_times": {"this_property": ["r²SCAN DFPT Γ-point phonons, permittivity and Born charges with their ground state (20 atoms, 36 k-points, further k-points of its own for the field's response): 60 s on 16 vCPUs (AMD EPYC).", "r²SCAN single point with Berry-phase polarisation, 5 runs (20 atoms, 75 k-points): 23 to 40 s each on 4 vCPUs, summing to 2.8 min.", "r²SCAN single point with Berry-phase polarisation, 4 runs (20 atoms, 75 k-points): 15 to 27 s each on 16 vCPUs (Intel Xeon), summing to 88 s.", "Together these used 51 vCPU-minutes."]}}